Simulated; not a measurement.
{"formula": "Co2RhIr3", "space_group": "R-3m", "property": "Bader charges", "method": {"name": "r²SCAN, with Bader's analysis of the density", "program": "our DFT code", "known_error": "In our tests on over 100 crystals, our DFT code's and VASP's mean charges of an element differed by 0.01 e in the median, and by about 0.3 e at most, in perchlorates, where our DFT code's match a calculation with all the electrons."}, "notes": ["A Bader charge is not an oxidation state: in a salt it's usually smaller, and in an alloy it also counts how the atoms share the space.", "Our own script averages the atoms' charges, and gives any maximum of the density on a bond between two like atoms of a non-metal or metalloid to those atoms.", "Electrons between the atoms, as in an electride, count as an atom's unless the density has a maximum there.", "The values leave out spin–orbit coupling.", "The remaining notes are on the crystal's structure and ground state.", "r²SCAN puts the magnetic metals Cr, Fe and Co too low in energy beside many of their compounds, so one that has been made can seem unstable, most of all where that element is among its competing phases.", "r²SCAN can give a metal moments that are too large, or that the real one lacks, and can choose the wrong order."], "structure": {"cell": {"a": 5.36, "c": 19.163}, "sites": [["Co", "3a", 0, 0, 0], ["Co", "9e", 0.5, 0, 0], ["Rh", "6c", 0, 0, 0.2253], ["Ir", "18h", 0.1662, 0.8338, 0.1079]], "relaxed_in": "r²SCAN", "starting_structure": "a calculated one from the Alexandria database"}, "values": {"mean_charges_e": {"Co": 0.42, "Rh": -0.04, "Ir": -0.27}, "mean_basin_volumes_Å3": {"Co": 10.3, "Rh": 13.3, "Ir": 15.2}}, "ground_state": {"method": "r²SCAN", "program": "our DFT code", "energy_above_hull_meV_per_atom": 60, "magnetic_order": "antiferromagnetic"}, "run_times": {"this_property": ["Our DFT code, r²SCAN single point with Bader charges (24 atoms, 392 k-points, spin-polarised): 2.6 min on 16 vCPUs (Intel Xeon)."]}}